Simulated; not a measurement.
{"formula": "K2BaCeS4", "space_group": "Imma", "property": "refractive index and optical absorption", "method": {"name": "r²SCAN+rVV10 by independent particles, moved to HSE06's gap, without excitons, local fields, phonons or spin–orbit coupling", "program": "dft", "known_error": "In our tests on 54 crystals with direct gaps over 1.2 eV, it missed the refractive index measured below the gap by 3% on average, while Abbe numbers were about a quarter too high, and absorption near the edge was often only half the measured."}, "notes": ["r²SCAN+rVV10 misplaces the f levels of Ce, so the transitions from or to them are unreliable.", "The onsets share the error of HSE06's gap. In our three tests on gaps that end in an empty f level, HSE06 without spin–orbit coupling lay 0 to 1.1 eV above the measured optical gap.", "Coordinates of k are in the reciprocal axes of the conventional cell.", "The remaining notes are on the crystal's structure and ground state.", "r²SCAN leaves the 4f electron of trivalent Ce at the Fermi level, which can make an insulator a metal. A partly filled 4f shell has several states in r²SCAN, and a calculation can end in one that is up to 0.1 eV per atom above the lowest."], "caution": "Some of these results are doubtful; see the notes after them.", "structure": {"cell": {"a": 8.514, "b": 8.906, "c": 12.368}, "sites": [["K", "4a", 0, 0, 0], ["K", "4c", 0.25, 0.25, 0.25], ["Ba", "4b", 0, 0, 0.5], ["Ce", "4d", 0.25, 0.25, 0.75], ["S", "8h", 0, 0.0417, 0.7492], ["S", "8i", 0.2471, 0.25, 0.5321]], "relaxed_in": "r²SCAN+rVV10", "starting_structure": "a calculated one from the Alexandria database"}, "values": {"refractive_index_at_long_wavelengths": 2.2, "electronic_permittivity": 4.83, "refractive_index_at_589_nm": 2.51, "refractive_index_at_589_nm_by_polarisation": {"along a": 2.6, "along b": 2.29, "along c": 2.62}, "birefringence_at_long_wavelengths": 0.176, "birefringence_at_589_nm": 0.331, "abbe_number": null, "onset_of_direct_absorption_at_1_per_μm_eV": 2.2, "onset_above_band_gap_eV": 0.2, "onset_of_direct_absorption_at_10_per_μm_eV": 2.56, "direct_absorption_at_589_nm_per_μm": 0.066, "efficiency_of_an_ideal_solar_cell_0.5_μm_thick_by_direct_absorption_percent": 17.1}, "ground_state": {"method": "r²SCAN+rVV10", "program": "dft", "energy_above_hull_meV_per_atom": 33, "magnetic_order": "none"}, "notes_on_the_results": {"notes": ["Every transition is moved up by 0.91 eV, which makes the least direct gap 2.00 eV, as in HSE06. That is also its band gap, to within 0.02 eV.", "The transition across r²SCAN+rVV10's least direct gap, at the zone-boundary point k = (0, 0, 1), is forbidden or nearly so: its Kane energy 2|p|²/m is under 0.01 eV. The first transition at that point whose mean Kane energy is 1 eV or more lies 2.88 eV higher.", "Some polarisation reaches 1 per μm at 2.15 eV, and at 2.33 eV all of them do, a spread of 0.19 eV. By axis, it is first reached at 2.15 eV along a, 2.33 eV along b and 2.21 eV along c.", "Up to 9 eV, the mean ε₂, smoothed by 0.1 eV, has peaks of 3.4 at 2.8 eV, 4.0 at 4.3 eV and 5.7 at 8.6 eV.", "Light of 589 nm lies above the direct gap, so the index there is the real part of a complex one, which we haven't tested and which can change fast with the wavelength. The mean index rises by 0.3851 from 656 to 486 nm, for an Abbe number of 3.9, which doesn't count, since the crystal absorbs at or near those wavelengths.", "Sunlight (AM1.5G) offers 14.8 mA/cm² above the band gap of 1.99 eV, of which a film 500 nm thick on a mirror, with no reflection at its front, absorbs 11.0. With only the radiative loss of a perfect absorber with that gap, a film's efficiency would be 17.1%.", "Spin–orbit coupling, which is left out, narrows the least direct gap by 0.11 eV, and may move the onsets by as much.", "The remaining notes are on the crystal's structure and ground state.", "At its size, the gap in r²SCAN+rVV10 is typically 20 to 40% too narrow, by our tests, and can be under half the real one.", "Its Ce comes out tetravalent, with no moment, which is doubtful in a compound without N, O, F or Cl: in our tests Ce was trivalent in all 30 such compounds that had a gap and a measured structure, though most of their formulas ask for that. So the real crystal, if it exists, may have moments on Ce, and then a narrower gap or none, whatever the method's usual error."]}, "run_times": {"this_property": ["HSE06 single point with band energies (16 atoms, 45 k-points, bands at 5 k-points): 2.3 min on 32 vCPUs (Intel Xeon).", "r²SCAN+rVV10 single point with independent-particle optics (16 atoms, 48 k-points, 181 bands, k·p interpolation between the k-points): 2.7 min on 4 vCPUs (Intel Xeon).", "r²SCAN+rVV10 single point with independent-particle optics (16 atoms, 48 k-points, 1 k-point for the optics, 60 empty bands): 1.7 min on 4 vCPUs (Intel Xeon).", "Together these used 91 vCPU-minutes."]}}